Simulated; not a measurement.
{"formula": "IrPdSb", "space_group": "P2_1/m", "property": "relaxed structure and formation energy", "method": {"name": "r²SCAN", "program": "our DFT code", "known_error": "On compounds other than oxides and halides in our tests, it missed measured formation enthalpies by 0.06 eV per atom and volumes by 1.6% on average. Its competing phases and elements may have used any of our builds. Put on one zero, their energies agreed within 0.13 meV per atom in nine of ten, but about one magnetic run in fifty ended in another state."}, "notes": ["A learned potential took the relaxation's first steps, and DFT finished it. No distortion of lower symmetry was looked for, except any that an order of spins or orbitals brings, so the crystal may be unstable against one.", "The values with spin–orbit coupling rest on a further run, with no atom moved. All the others leave it out. In our tests on six compounds, our DFT code and VASP differed by 0.01 eV per atom on average in the coupling's effect on the formation energy.", "The hull is built from a list of measured and predicted phases of these elements, in the same method. Most of those were relaxed by a learned potential and then loosely by DFT, which in a few left the potential's cell as it was.", "In our tests the cohesive energies of 22 transition metals missed by 0.4 eV per atom on average, and a compound carries its elements' errors in proportion.", "The states at the Fermi level are averaged over about 0.1 eV.", "The formation energy is relative to fcc Ir, fcc Pd (ferromagnetic in r²SCAN, unlike the real metal; the moments lower that metal by about 10 meV per Pd atom) and rhombohedral Sb.", "Our list of phases has no other structure of this formula, so none was compared."], "structure": {"cell": {"a": 4.14, "b": 4.051, "c": 6.361, "beta": 96.1}, "sites": [["Ir", "2e", 0.2495, 0.25, 0.4976], ["Pd", "2e", 0.8305, 0.25, 0.8454], ["Sb", "2e", 0.705, 0.25, 0.2373]], "relaxed_in": "r²SCAN", "before_relaxation": {"source": "a calculated one from the Alexandria database", "space_group": "P2_1/m", "cell": {"a": 4.173, "b": 4.074, "c": 6.394, "beta": 96.79}, "sites": [["Ir", "2e", 0.2495, 0.25, 0.4981], ["Pd", "2e", 0.8331, 0.25, 0.8432], ["Sb", "2e", 0.6997, 0.25, 0.2341]]}}, "values": {"formation_energy_eV_per_atom": -0.251, "energy_above_hull_meV_per_atom": 91, "cohesive_energy_eV_per_atom": 4.84, "band_gap_eV": 0.0, "states_at_fermi_level_per_eV_per_atom": 0.2, "unenhanced_sommerfeld_coefficient_mJ_per_K2_per_mol_of_atoms": 0.47, "density_g_per_cm3": 13.16, "volume_Å3_per_atom": 17.68, "magnetic_order": "none", "formation_energy_with_spin_orbit_eV_per_atom": -0.225, "band_gap_with_spin_orbit_eV": 0.0, "states_at_fermi_level_with_spin_orbit_per_eV_per_atom": 0.23, "dimensions_of_bonding": 3, "is_polar": false, "nearest_neighbours_Å": {"Pd–Sb": 2.6, "Ir–Sb": 2.63}, "neighbours": {"Ir": "4 Sb (2 at 2.63, 1 at 2.64 and 1 at 2.65 Å), 4 Ir at 2.90 Å and 4 Pd (1 at 2.95, 2 at 2.97 and 1 at 3.09 Å) [cuboctahedron]", "Pd": "5 Sb (1 at 2.60, 2 at 2.88 and 2 at 3.01 Å), 4 Ir (1 at 2.95, 2 at 2.97 and 1 at 3.09 Å) and 2 Pd at 3.06 Å", "Sb": "5 Pd (1 at 2.60, 2 at 2.88 and 2 at 3.01 Å) and 4 Ir (2 at 2.63, 1 at 2.64 and 1 at 2.65 Å)"}, "shortest_distances_of_other_pairs_Å": {"Sb–Sb": 3.87}, "lowest_mixture_of_other_formulas": [{"formula": "Pd8Sb3", "space_group": "R-3c", "share_of_atoms": 0.458, "formation_energy_eV_per_atom": -0.45, "structure_is_from": "the Materials Project"}, {"formula": "IrSb2", "space_group": "P2_1/c", "share_of_atoms": 0.312, "formation_energy_eV_per_atom": -0.434, "structure_is_from": "the Materials Project"}, {"formula": "Ir", "share_of_atoms": 0.229}], "energy_above_that_mixture_meV_per_atom": 91}, "notes_on_the_results": {"notes": ["No lower state came from starting with parallel spins.", "Its electrons could fill whole bands, but these overlap the next by at least 1.37 eV."]}, "run_times": {"relaxation_and_ground_state": ["The learned potential PET-MAD, first guess at the structure, which DFT may not use (6 atoms): 18 s on 4 vCPUs (AMD EPYC).", "Our DFT code, r²SCAN single point, 5 runs (6 atoms): from 11 s (90 k-points, spin-polarised) to 26 s (792 k-points) on 4 vCPUs (AMD EPYC), summing to 83 s.", "Our DFT code, r²SCAN relaxation (6 atoms, 350 k-points, 7 steps): 13 s on 16 vCPUs (AMD EPYC).", "Our DFT code, r²SCAN single point with band energies (6 atoms, 400 k-points, bands at 540 k-points): 11 s on 16 vCPUs (AMD EPYC).", "Our DFT code, r²SCAN single point with density of states (6 atoms, 168 k-points, 1,344-point k-mesh for the density of states): 11 s on 16 vCPUs (AMD EPYC).", "Our DFT code, r²SCAN+SOC single point with density of states (6 atoms, 168 k-points, 1,344-point k-mesh for the density of states): 26 s on 16 vCPUs (AMD EPYC).", "Together these used 23 vCPU-minutes."]}}